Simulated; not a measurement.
{"formula": "GaN", "space_group": "P6_3mc", "property": "point defect", "of": {"defect": "Y on Ga's site"}, "method": {"name": "r²SCAN supercell at one k-point, searched from several starting structures in PBEsol, corrected for its size, and set against HSE06's band edges, with the energies of the states that are stable or nearly so from a larger supercell of 140 atoms", "program": "VASP 6.6.1, with our DFT code for the band edges and the permittivity, and pydefect 0.10.1 for the correction", "known_error": "This sort of defect wasn't checked systematically, but donors' levels deeper than 0.1 eV were 0.4 eV from measured ones on average, and anion vacancies' 0.6 eV; formation energies were 0.5 eV off for Schottky and Frenkel pairs, nearly all in halides, and a like calculation of neutral oxygen vacancies was 0.8 eV off; those tests had no larger supercell."}, "notes": ["Charges from +2 to −2 were calculated, in a supercell of 72 atoms whose images lie 9.5 Å apart. There, at one mean-value k-point, away from Γ, VASP relaxed 19 defect structures with PBEsol, and then, with r²SCAN, the best at each charge that the defect held. A relaxation stops, often at its first step in the second functional, once it is predicted to gain under 4 meV more in the first or 8 meV in the second, and that gain is counted. One that runs out of steps may have up to 50 meV left. The size correction (after Kumagai and Oba) uses a static permittivity of 9.6 to 10.6 by axis.", "N₂ is taken as no richer than at 1000 K and 1 bar, and all else is at 0 K.", "An electron that might trap itself beside it wasn't sought. Only the nearest neighbours are listed, so longer bonds may be left out. HSE06 often makes so wide a gap too narrow, by a few tenths of an eV or, in the widest, by over 2 eV, so levels may lie further from one edge or both than is given, and one just inside the true gap may be missed. The edges' error also passes into the formation energies of charged states, and of those with a shallow or localised carrier.", "The remaining notes are on the crystal's structure and ground state.", "The gap in r²SCAN is typically 20 to 30% too narrow, by our tests."], "caution": "Some of these results are doubtful; see the notes after them.", "values": {"host_band_gap_eV": 3.2, "stable_charges": [0], "transition_levels": [], "formation_energy_with_fermi_level_at_valence_band_top_eV": {"0": 1.69}, "formation_energy_with_fermi_level_in_mid_gap_eV": 1.69, "growth_for_these_energies": {"favours_the_defect": "most", "chemical_potentials_from_elements_at_0_K_eV": {"Y": -2.61, "Ga": 0.0}, "in_equilibrium_with": ["solid YN from the Materials Project"]}}, "structure": {"cell": {"a": 3.183, "c": 5.183}, "sites": [["Ga", "2b", "1/3", "2/3", 0], ["N", "2b", "1/3", "2/3", 0.3768]], "relaxed_in": "r²SCAN", "starting_structure": "a calculated one from the Materials Project"}, "ground_state": {"method": "r²SCAN", "program": "our DFT code", "energy_above_hull_meV_per_atom": 0, "magnetic_order": "none"}, "notes_on_the_results": {"notes": ["Aligned by the mean electrostatic potential, HSE06's valence-band top lies 0.56 eV below r²SCAN's, and its conduction-band bottom 0.30 eV above r²SCAN's, whose gap is 2.34 eV with the supercell's settings. Unless it is said below, a deep level stays put while those edges move, so its depth changes by that edge's shift.", "With r²SCAN, VASP also relaxed the states that are stable or nearly so in a larger supercell, of 140 atoms whose images lie 12.2 Å apart, and corrected them likewise. That changed their energies by −0.09 eV at 0. The results include those changes, while the structures and any other state's energy are the first cell's. Counting from the valence-band top, the first cell alone gave no level in the gap.", "The defect is neutral at every Fermi level, with no level in the gap.", "At a charge of 0, it has 4 N at 2.17 to 2.21 Å, where Ga had 4 N at 1.95 Å.", "With the Fermi level at the valence-band top, the formation energy is 4.77 eV at a charge of +2. By these runs that charge is never stable, and in a larger cell the defect may not keep it.", "The functionals r²SCAN and HSE06 agree that this defect stays neutral, with no donor or acceptor level. These results aren't independent: the hybrid starts from r²SCAN's structures and spins and tries no other charge, and r²SCAN takes HSE06's band edges. The defect wasn't calculated in DD-RSH-CAM.", "Across a series of dopants on Ga's site in this crystal, r²SCAN, HSE06 and DD-RSH-CAM mostly agree on the trend of the levels that all three give as values. Among 13 dopants, 24 pairs of those levels have the same charges and lie at least 5% of the gap apart in some functional, and all three put 23 of these pairs in the same order. That leaves out any level that one of them doesn't settle, on which they may agree less. On whether a dopant can turn positive, negative, both or neither anywhere in the gap, they agree for 11 of the 13 whose stable charges all three give."]}, "run_times": {"this_property": ["Our DFT code, r²SCAN single point (4 atoms, 245 k-points): 5 s on 4 vCPUs (AMD EPYC).", "Our DFT code, HSE06 single point (4 atoms, 245 k-points): 9 s on 16 vCPUs (AMD EPYC).", "Our DFT code, r²SCAN single point with band energies (4 atoms, 486 k-points, bands at 4 k-points): 3 s on 4 vCPUs (AMD EPYC).", "Our DFT code, r²SCAN DFPT Γ-point phonons, permittivity and Born charges with their ground state (4 atoms, 486 k-points, further k-points of its own for the field's response): 17 s on 4 vCPUs (AMD EPYC).", "pydefect, finite-size charge corrections, 18 runs: 1 to 3 s each on 4 vCPUs (AMD EPYC), summing to 31 s.", "Its runs, timed or not, include those on the perfect crystal, and any on an element, but not those behind its hull of competing phases."]}}